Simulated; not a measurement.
{"series": "Loss of Cl from TaClₙ(OH)₅₋ₙ as a radical, in the gas", "what_changes": "the number of Cl ligands, n", "about": "These values are gathered from the members' own records, and the series may have further members that aren't given here. A pair of members is compared in the methods that have both. The methods disagree on it if two put it in opposite orders, each by more than any stated margin, and it's otherwise too close to tell if one is within that margin. Signs are counted likewise. A percentage is null where the mean size is within the margin. Agreement between methods doesn't show that they're right.", "quantities": [{"quantity": "the reaction's enthalpy at 298 K, in kJ/mol", "methods_and_checks": ["Single points, in Gaussian bases, on PBE0-D3(BJ) structures, with shared vibrational and spin–orbit terms. CCSD(T) is in a triple-zeta basis, with MP2's correction to quadruple zeta. A member may never have been made. The check that follows covers only the members that are marked as within it. On 30 measured transition metals' bond enthalpies (nearly all to F, Cl or methyl, and none of them to Zr or Hf), ωB97M-V is off by a mean of 18 kJ/mol (4.8%), and passes the marks that were set beforehand."], "members": [{"member": "TaCl(OH)4", "note": "It's within the check.", "ωB97M-V": 432.6, "PBE0-D3(BJ)": 433.0, "r²SCAN-D4": 444.0, "ωB97M(2)": 438.1, "CCSD(T)": 434.9}, {"member": "TaCl2(OH)3", "note": "It's within the check.", "ωB97M-V": 412.8, "PBE0-D3(BJ)": 414.4, "r²SCAN-D4": 425.1, "ωB97M(2)": 419.9, "CCSD(T)": 416.1}, {"member": "TaCl3(OH)2", "note": "It's within the check.", "ωB97M-V": 386.3, "PBE0-D3(BJ)": 391.1, "r²SCAN-D4": 404.2, "ωB97M(2)": 393.7, "CCSD(T)": 389.4}, {"member": "TaCl4(OH)", "note": "It's within the check.", "ωB97M-V": 363.2, "PBE0-D3(BJ)": 371.4, "r²SCAN-D4": 383.7, "ωB97M(2)": 372.8, "CCSD(T)": 367.8}, {"member": "TaCl5", "note": "It's within the check.", "ωB97M-V": 341.2, "PBE0-D3(BJ)": 352.0, "r²SCAN-D4": 364.2, "ωB97M(2)": 351.8, "CCSD(T)": 346.9}], "agreement": {"margin": 4.0, "all methods": {"on_each_member's_sign": {"agree": 5, "disagree": 0}, "on_each_pair's_order": {"agree": 10, "disagree": 0}}, "PBE0-D3(BJ) against ωB97M-V": {"on_each_member's_sign": {"agree": 5, "disagree": 0}, "on_each_pair's_order": {"agree": 10, "disagree": 0}, "mean_difference": 5.16, "mean_absolute_difference_as_percent_of_the_mean_size": 1.3, "mean_absolute_difference_in_changes_between_members_as_percent_of_their_mean_size": 11.8}, "r²SCAN-D4 against ωB97M-V": {"on_each_member's_sign": {"agree": 5, "disagree": 0}, "on_each_pair's_order": {"agree": 10, "disagree": 0}, "mean_difference": 17.0, "mean_absolute_difference_as_percent_of_the_mean_size": 4.4, "mean_absolute_difference_in_changes_between_members_as_percent_of_their_mean_size": 13.5}, "ωB97M(2) against ωB97M-V": {"on_each_member's_sign": {"agree": 5, "disagree": 0}, "on_each_pair's_order": {"agree": 10, "disagree": 0}, "mean_difference": 8.04, "mean_absolute_difference_as_percent_of_the_mean_size": 2.1, "mean_absolute_difference_in_changes_between_members_as_percent_of_their_mean_size": 5.5}, "CCSD(T) against ωB97M-V": {"on_each_member's_sign": {"agree": 5, "disagree": 0}, "on_each_pair's_order": {"agree": 10, "disagree": 0}, "mean_difference": 3.8, "mean_absolute_difference_as_percent_of_the_mean_size": 1.0, "mean_absolute_difference_in_changes_between_members_as_percent_of_their_mean_size": 3.6}}}, {"quantity": "the length of the bond that breaks, in Å", "methods_and_checks": ["Relaxed in PBE0-D3(BJ), in the DFT code. On 33 measured gas-phase bond lengths, PBE0-D3(BJ) is off by a mean of 0.009 Å (0.5%), and passes the marks that were set beforehand."], "members": [{"member": "TaCl(OH)4", "PBE0-D3(BJ)": 2.396}, {"member": "TaCl2(OH)3", "PBE0-D3(BJ)": 2.398}, {"member": "TaCl3(OH)2", "PBE0-D3(BJ)": 2.375}, {"member": "TaCl4(OH)", "PBE0-D3(BJ)": 2.34}, {"member": "TaCl5", "PBE0-D3(BJ)": 2.313}]}]}